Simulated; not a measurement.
{"formula": "Sr0.905Ba0.095TiO3", "space_group": "Pm-3m", "property": "random alloy", "of": {"alloy": "Sr1-xBaxTiO3", "x": 0.095}, "method": {"name": "r²SCAN on a special quasirandom cell of 105 atoms, at 0 K and without the entropy of mixing; the gap is HSE06's without spin–orbit coupling, self-consistent on one k-point, plus what a dense mesh adds in the end members, and with degenerate band edges averaged", "program": "The DFT code, and icet 4.0 for the arrangement", "known_error": "In our tests on 25 oxides of early transition metals to which it gave 2 to 4 eV, HSE06 missed the measured gap, mostly an edge of absorption, by 0.4 eV on average, and was usually too wide."}, "notes": ["In our tests two codes' mixing energies differed by up to 1.3 meV per atom, which here would be 0.08 eV in the interaction parameter.", "The cell holds only 2 Ba atoms, so it is a rough stand-in for a random alloy, above all for the bowing.", "The distances are means over each shared site's 12 nearest atoms.", "Our list of phases has no other structure of this formula, so none was compared."], "caution": "Some of these results are doubtful; see the notes after them.", "structure": {"cell": {"a": 3.921}, "sites": [[{"Sr": 0.905, "Ba": 0.095}, "1a", 0, 0, 0], ["Ti", "1b", 0.5, 0.5, 0.5], ["O", "3c", 0, 0.5, 0.5]], "relaxed_in": "r²SCAN", "starting_structure": "one between the relaxed SrTiO3 and BaTiO3, both begun in the structure of SrTiO3, which is a measured one from the Crystallography Open Database"}, "values": {"band_gap_eV": 3.54, "band_gap_with_spin_orbit_eV": 3.53, "gap_type": "indirect", "valence_top_at": "R", "conduction_bottom_at": "Γ", "least_direct_gap_eV": 3.99, "bowing_at_this_x_eV": -2.53, "end_members_gaps_in_this_structure_eV": {"SrTiO3": 3.34, "BaTiO3": 3.22}, "mixing_energy_meV_per_atom": 0.7, "interaction_parameter_eV_per_shared_site": 0.038, "formation_energy_eV_per_atom": -3.448, "density_g_per_cm3": 5.19, "volume_Å3_per_atom": 12.05, "volume_above_vegards_law_percent": 0.4, "mean_nearest_neighbour_distances_Å": {"Sr–O": 2.77, "Ba–O": 2.81}}, "ground_state": {"method": "r²SCAN", "program": "dft", "energy_above_hull_meV_per_atom": 1}, "notes_on_the_results": {"notes": ["The gap lies 0.2 eV above the line between the end members', which may come from a distortion that they weren't free to make, or from so small a cell's lack of the clusters that would narrow it. The bowing is in the same doubt.", "By a learned potential, BaTiO3 would distort in this structure and gain 8 meV per atom. Its energy and volume leave that out, while the alloy's cell was free to distort, so the mixing energy may be too low, and the departure from Vegard's law may be the distortion's.", "The structure is the supercell's average, in SrTiO3's symmetry, and the atoms lie up to 0.08 Å from its sites. A learned potential took the relaxation's first steps, and DFT finished it.", "The formation energy is relative to fcc Sr (ferromagnetic in r²SCAN, unlike the real metal; the moments lower it by about 8 meV per atom), bcc Ba, ω-Ti (lower in r²SCAN than its usual form) and O₂ molecules."]}, "run_times": {"this_property": ["r²SCAN single point, 6 runs (5 atoms): from 2 s (686 k-points) to 12 s (128 k-points, spin-polarised) on 4 vCPUs (Intel Xeon), summing to 33 s.", "r²SCAN relaxation, 2 runs (5 atoms, 128 k-points, 3 steps): 3 to 11 s each on 4 vCPUs (Intel Xeon).", "r²SCAN relaxation (105 atoms, 2×2×2 k-mesh, 7 steps): 11 min on 16 vCPUs (AMD EPYC).", "r²SCAN single point with band energies, 6 runs (5 atoms): from 2 s to 7 s (both of those: 128 k-points, bands at 44 k-points) on 4 vCPUs (Intel Xeon), summing to 20 s.", "r²SCAN single point with band energies (105 atoms, 1 k-point, bands at 2 k-points): 86 s on 16 vCPUs (AMD EPYC).", "The learned potential PET-MAD, first guess at the structure, which DFT may not use (5 atoms): 12 s on 4 vCPUs (AMD EPYC).", "The learned potential PET-MAD, relaxations of the shaken end members, with the choice of their supercell (105 atoms): 7.1 min on 4 vCPUs (AMD EPYC).", "HSE06 single point with band energies, 4 runs (5 atoms, bands at 2 k-points): from 5 s (128 k-points) to 10 s (21 k-points) on 16 vCPUs (Intel Xeon), summing to 29 s.", "icet and the learned potential PET-MAD, search for a special quasirandom structure, and its relaxation to start DFT from (105 atoms): 82 s on 4 vCPUs (Intel Xeon).", "r²SCAN+SOC single point with band energies, 2 runs (5 atoms, 21 k-points, bands at 2 k-points): 7 to 8 s each on 4 vCPUs (Intel Xeon).", "HSE06 single point with unfolded bands (105 atoms, 1 k-point, bands at 2 k-points): 18 min on 16 vCPUs (AMD EPYC).", "Together these used 9.0 vCPU-hours.", "Its runs, timed or not, include those on its pure end members."]}}